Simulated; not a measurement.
{"formula": "Cd3ZnTe4", "space_group": "P-43m", "property": "point defect", "of": {"defect": "Te on Cd's site"}, "method": {"name": "HSE06 supercell at one k-point, with the atoms relaxed from where r²SCAN+rVV10 left them after a search in PBEsol, and corrected for its size, with r²SCAN+rVV10's changes of energy in a larger supercell of 96 atoms", "program": "VASP 6.6.1, with our DFT code for the band gap and the permittivities, and pydefect 0.10.1 for the correction", "known_error": "This sort of defect wasn't checked systematically, but donors' levels deeper than 0.1 eV were 0.3 eV from measured ones on average, and anion vacancies' 0.5 eV; those tests had no larger supercell and no relaxation in the hybrid."}, "notes": ["Charges from +4 to −2 were calculated, in a supercell of 48 atoms whose images lie 11.1 Å apart. There, at one mean-value k-point, away from Γ, VASP relaxed 29 defect structures with PBEsol, and then, with r²SCAN+rVV10, the best at each charge that the defect held. A relaxation stops, often at its first step in the second functional, once it is predicted to gain under 4 meV more in the first or 8 meV in the second, and that gain is counted. One that runs out of steps may have up to 50 meV left. The size correction (after Kumagai and Oba) uses a static permittivity of 10.5.", "Only the nearest neighbours are listed, so longer bonds may be left out.", "The remaining notes are on the crystal's structure and ground state.", "The gap in r²SCAN+rVV10 is typically 20 to 30% too narrow, by our tests.", "With spin–orbit coupling a gap in r²SCAN+rVV10 is usually too narrow, so it needn't be nearer the real one than the gap without."], "caution": "Some of these results are doubtful; see the notes after them.", "values": {"host_band_gap_eV": 1.71, "stable_charges": [2, 1, 0, -2], "transition_levels": [{"charges": "+2/+1", "above_valence_band_eV": 0.24, "below_conduction_band_eV": 1.47}, {"charges": "+1/0", "above_valence_band_eV": 0.47, "below_conduction_band_eV": 1.25}, {"charges": "0/-2", "above_valence_band_eV": 1.47, "below_conduction_band_eV": 0.25}], "capture_of_a_carrier": {"charge_before": 1, "captures": "electron", "zero_phonon_line_eV": 1.25, "relaxation_energy_eV": 0.48, "mean_phonon_energy_meV": 14, "huang_rhys_factor": null, "classical_barrier_to_nonradiative_capture_eV": 0.3, "emission_peak_if_radiative_eV": 0.76, "emission_width_at_300_K_eV": 0.38}}, "structure": {"cell": {"a": 6.406}, "sites": [["Cd", "3c", 0, 0.5, 0.5], ["Zn", "1a", 0, 0, 0], ["Te", "4e", 0.2393, 0.2393, 0.2393]], "relaxed_in": "r²SCAN+rVV10", "starting_structure": "an ordered model of a disordered alloy, made by putting other elements into a structure from the Materials Project or the Crystallography Open Database and relaxing it with the learned potential PET-OMat"}, "ground_state": {"method": "r²SCAN+rVV10", "program": "our DFT code", "energy_above_hull_meV_per_atom": 8, "magnetic_order": "none"}, "notes_on_the_results": {"notes": ["VASP then relaxed the perfect cell and six of the defect's structures in HSE06, on the same lattice but without dispersion forces. The perfect cell's atoms moved by up to 0.01 Å, which gained 0.01 eV, and the defect's structures were given the same moves beforehand. The valence-band top is the perfect cell's highest level, moved by r²SCAN's step from its k-point to the true top, and the gap of 1.7 eV is HSE06's by our DFT code. These values leave out spin–orbit coupling, which narrows the ground state's gap by 0.26 eV.", "With r²SCAN+rVV10, VASP also relaxed the states that are stable or nearly so in a larger supercell, of 96 atoms whose images lie 15.7 Å apart, and corrected them likewise. That changed their energies by −0.01 eV at +2, 0.00 eV at +1, 0.00 eV at 0, +0.05 eV at −1 and +0.06 eV at −2. HSE06 wasn't run in that cell, and its energies at those charges are given the same changes.", "As the Fermi level rises through the gap, the defect's charge goes from +2 to +1, then 0, then −2. (+2/+1) lies 0.24 eV above the valence-band top and 1.47 eV below the conduction-band bottom. (+1/0) lies 0.47 eV above the valence-band top and 1.25 eV below the conduction-band bottom. (0/−2) lies 1.47 eV above the valence-band top and 0.25 eV below the conduction-band bottom. It takes more than one electron at once (negative U), and there the charge −1 lies 0.11 eV higher.", "Counting from the valence-band top, the study from r²SCAN+rVV10's energies, in the same gap, has (+2/+1) at 0.18 eV; (+1/0) at 0.47 eV; (0/−2) at 1.35 eV.", "At a charge of +2, it has 4 Te at 2.93 Å, where Cd had 4 Te at 2.81 Å. At a charge of +1, with one unpaired electron and 83% of the atoms' spin on two Te, it has 4 Te at 2.85 to 3.32 Å, where Cd had 4 Te at 2.81 Å, and lies 0.6 Å off the site. At a charge of 0, it has 3 Te at 2.82 to 2.96 Å, where Cd had 4 Te at 2.81 Å (of which 1 Te is now 3.66 Å away), and lies 1.0 Å off the site. At a charge of −2, it has 2 Te at 2.81 to 3.24 Å and 2 Cd at 2.88 to 2.96 Å, where Cd had 4 Te at 2.81 Å (of which 2 Te are now 3.79 Å away), and lies 1.8 Å off the site, and one Te atom has moved 1.4 Å away from the defect's site.", "The defect's own relaxation in HSE06 gained 0.03 eV at +3, 0.02 eV at +2, 0.01 eV at +1, 0.01 eV at 0, 0.01 eV at −1 and 0.02 eV at −2.", "At a charge of +1 the defect can capture an electron from the conduction-band bottom, which frees 1.25 eV. The atoms then move, by 16.9 amu^½ Å in mass-weighted distance, and give 0.48 eV to phonons, so the emission peaks at 0.76 eV. Of that relaxation, 0.06 eV is the correction for the cell's size, mostly for the ions' polarisation beyond it. The motion and its forces are only those within the cell. By the forces that set off that motion, the phonons' mean energy is 14 meV, and so the Huang–Rhys factor is 34. That makes the band 0.20 eV wide at half its height in the cold, and 0.38 eV at 300 K. The two states' parabolas cross 0.30 eV up, which is the classical barrier to capture without light. Any error in HSE06's gap passes into these energies. Stiff modes rule the phonons' mean energy, and far softer ones the atoms' motion, so that Huang–Rhys factor can't be trusted. In our one test, HSE06 put the emission of C in GaN 0.6 eV too low.", "That near the valence-band top, and at so high a charge, (+2/+1) may not lie in the gap at all, given the error of the correction for the cell's size. That near the conduction-band bottom, and at so high a charge, (0/−2) may not lie in the gap at all, given the error of the correction for the cell's size.", "The charge +1 is stable by only 0.11 eV, which is within this method's error, so it may not be stable at all."]}, "run_times": {"this_property": ["Our DFT code, r²SCAN single point, 2 runs (8 atoms): 6 s (32 k-points) and 8 s (128 k-points) on 4 vCPUs (AMD EPYC).", "Our DFT code, r²SCAN single point with band energies, 3 runs (8 atoms): from 8 s (32 k-points, bands at 19 k-points) to 10 s (5×5×5 k-mesh, bands at 4 k-points) on 4 vCPUs (AMD EPYC), summing to 26 s.", "Our DFT code, HSE06 single point with band energies (8 atoms, 54 k-points, bands at 1 k-point): 37 s on 16 vCPUs (AMD EPYC).", "Our DFT code, r²SCAN DFPT Γ-point phonons, permittivity and Born charges with their ground state (8 atoms, 5×5×5 k-mesh, 7×7×7 k-mesh for the density and further k-points of its own for the field's response): 77 s on 16 vCPUs (AMD EPYC).", "pydefect, finite-size charge corrections, 38 runs: 2 to 3 s each on 4 vCPUs, summing to 85 s.", "Its runs, timed or not, include those on the perfect crystal, and the semilocal search for the defect's structures."]}}